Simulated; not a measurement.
{"formula": "DyAl3Cl12", "space_group": "P3_112", "property": "point defect", "of": {"defect": "interstitial Cl"}, "method": {"name": "r²SCAN+rVV10 supercell at one k-point, searched from several starting structures in PBEsol, corrected for its size, and set against HSE06's band edges", "program": "VASP 6.6.1, with our DFT code for the band edges and the permittivity, and pydefect 0.10.1 for the correction"}, "notes": ["The remaining notes are on the crystal's structure and ground state.", "Dy is calculated as trivalent, with its 4f electrons held in the core, so their moment and levels are left out. Its PAW file is pslibrary's, regenerated with an added f projector that was set by agreement with VASP.", "The gap in r²SCAN+rVV10 is usually too narrow, but the 4f levels that are left out, above all Pr's and Tb's, can really lie inside a wide gap, and make the real one narrower still."], "caution": "Some of these results are doubtful; see the notes after them.", "values": {"host_band_gap_eV": 5.7, "stable_charges": [1, 0, -1], "transition_levels": [{"charges": "+1/0", "above_valence_band_eV": 1.37, "below_conduction_band_eV": 4.33}, {"charges": "0/-1", "above_valence_band_eV": 1.41, "below_conduction_band_eV": 4.29}], "formation_energy_with_fermi_level_at_valence_band_top_eV": {"+1": 0.48, "0": 1.85, "-1": 3.26}, "formation_energy_with_fermi_level_in_mid_gap_eV": 0.41, "growth_for_these_energies": {"favours_the_defect": "most", "chemical_potentials_from_elements_at_0_K_eV": {"Cl": -1.2}, "in_equilibrium_with": ["the phases into which the crystal would decompose, in its place", "Cl₂ gas at 1000 K and 1 bar"]}, "opposite_growth": {"chemical_potentials_from_elements_at_0_K_eV": {"Cl": -2.47}, "in_equilibrium_with": ["the phases into which the crystal would decompose, in its place", "elemental Al", "solid AlCl₃ from the Materials Project"], "adds_to_formation_energy_eV": 1.27}, "unpaired_electrons": {"+1": 0, "0": 1, "-1": 0}, "capture_of_a_carrier": {"charge_before": 0, "captures": "electron", "zero_phonon_line_eV": 4.3, "relaxation_energy_eV": 1.35, "mean_phonon_energy_meV": 32, "huang_rhys_factor": 42.6, "classical_barrier_to_nonradiative_capture_eV": 1.6, "emission_peak_if_radiative_eV": 2.94, "emission_width_at_300_K_eV": 0.66}}, "structure": {"cell": {"a": 10.331, "c": 15.305}, "sites": [["Dy", "3a", 0.1689, 0.8311, "1/3"], ["Al", "3b", 0.9286, 0.0714, "5/6"], ["Al", "6c", 0.0305, 0.4434, 0.2653], ["Cl", "6c", 0.0092, 0.1754, 0.5147], ["Cl", "6c", 0.0208, 0.4775, 0.6087], ["Cl", "6c", 0.1589, 0.3401, 0.2846], ["Cl", "6c", 0.1616, 0.5028, 0.8041], ["Cl", "6c", 0.2796, 0.1297, 0.3849], ["Cl", "6c", 0.5007, 0.1808, 0.8753]], "relaxed_in": "r²SCAN+rVV10", "starting_structure": "a measured one from the Crystallography Open Database"}, "ground_state": {"method": "r²SCAN+rVV10", "program": "our DFT code", "energy_above_hull_meV_per_atom": 39, "magnetic_order_without_4f_moments": "none"}, "notes_on_the_results": {"notes": ["Charges from +1 to −1 were calculated, in a supercell of 48 atoms whose images lie 10.3 Å apart. There, at one mean-value k-point, away from Γ, VASP relaxed nine defect structures with PBEsol, and then, with r²SCAN+rVV10, the best at each charge that the defect held. A relaxation stops, often at its first step in the second functional, once it is predicted to gain under 4 meV more in the first or 8 meV in the second, and that gain is counted. One that runs out of steps may have up to 50 meV left. The size correction (after Kumagai and Oba) uses a static permittivity taken as 3.9. In our DFT code's perturbation theory with r²SCAN a polar vibration is too near zero in frequency to fix the permittivity, and that vibration is taken as real and very soft.", "Aligned by the mean electrostatic potential, HSE06's valence-band top lies 0.61 eV below r²SCAN+rVV10's, and its conduction-band bottom 0.33 eV above r²SCAN+rVV10's, whose gap is 4.76 eV with the supercell's settings. The 4f electrons of Dy are held in the core, so any band edge, level or trapping that they would bring is left out. Unless it is said below, a deep level stays put while those edges move, so its depth changes by that edge's shift.", "At a charge of −1, it has 2 Al at 2.41 to 2.65 Å and 1 Dy at 3.01 Å. At a charge of 0, with one unpaired electron and 55% of the atoms' spin on one Cl, it has 1 Al at 2.45 Å and 2 Cl at 2.83 to 2.89 Å. At a charge of +1, it has 2 Cl at 2.29 Å.", "The competing phases have Dy only as trivalent, so a real phase with another valence could raise the defect's least cost. These energies put the crystal 39 meV per atom above its competing phases of other formulas, so it is taken as level with them, which narrows the chemical potentials' range or fixes them. From its element at 0 K, whatever else that would form, it costs 1.20 eV less.", "At a charge of 0 the defect can capture an electron from the conduction-band bottom, which frees 4.30 eV. The atoms then move, by 9.5 amu^½ Å in mass-weighted distance, and give 1.35 eV to phonons, so the emission peaks at 2.94 eV. Of that relaxation, 0.24 eV is the correction for the cell's size, mostly for the ions' polarisation beyond it. The motion and its forces are only those within the cell. By the forces that set off that motion, the phonons' mean energy is 32 meV, and so the Huang–Rhys factor is 43. That makes the band 0.49 eV wide at half its height in the cold, and 0.66 eV at 300 K. The two states' parabolas cross 1.6 eV up, which is the classical barrier to capture without light. Any error in HSE06's gap passes into these energies. Stiff modes rule the phonons' mean energy, so the Huang–Rhys factor is a lower bound. The electron is taken from its band's edge, though by this method it first traps itself in this crystal, by 0.53 eV, which would lower the zero-phonon line by as much. In our tests in GaN, this method's emission peaks were 0.15 to 0.9 eV too low.", "Cl₂ is taken as no richer than at 1000 K and 1 bar, and all else is at 0 K. With the Fermi level less than 2.44 eV below the conduction-band bottom its energy is below zero, so it would form until it had pushed the Fermi level back. The supercell's shape and volume were held, and the strain around this Cl reaches its images, so the formation energies may be too high or too low.", "The charge 0 is stable by only 0.02 eV, which is within this method's error, so it may not be stable at all. Each charge's spin was chosen at a k-point that splits degenerate levels, and in PBEsol unless another came close there, so a higher one may be the true one. Only its likeliest places were calculated, so a lower one may have been missed. Only the nearest neighbours are listed, so longer bonds may be left out. HSE06 often makes so wide a gap too narrow, by a few tenths of an eV or, in the widest, by over 2 eV, so levels may lie further from one edge or both than is given, and one just inside the true gap may be missed. The edges' error also passes into the formation energies of charged states, and of those with a shallow or localised carrier.", "The remaining notes are on the crystal's structure and ground state.", "Its volume ends 5% smaller than in the measured structure from which it began. The calculation leaves out thermal and zero-point expansion."], "on_the_method": {"known_error": "This sort of defect wasn't checked systematically, but donors' levels deeper than 0.1 eV were 0.4 eV from measured ones on average, and anion vacancies' 0.6 eV; formation energies were 0.5 eV off for Schottky and Frenkel pairs, nearly all in halides, and a like calculation of neutral oxygen vacancies was 0.8 eV off."}}, "run_times": {"this_property": ["Our DFT code, r²SCAN single point (48 atoms, 12 k-points): 48 s on 4 vCPUs (AMD EPYC).", "Our DFT code, r²SCAN single point (48 atoms, 48 k-points): 26 s on 16 vCPUs (AMD EPYC).", "Our DFT code, r²SCAN single point with band energies, 3 runs (48 atoms): from 18 s (12 k-points, bands at 3 k-points) to 33 s (12 k-points, bands at 18 k-points) on 16 vCPUs (AMD EPYC), summing to 70 s.", "Our DFT code, HSE06 single point (48 atoms, 3 k-points): 2.0 min on 32 vCPUs (AMD EPYC).", "Our DFT code, r²SCAN DFPT Γ-point phonons, permittivity and Born charges with their ground state (48 atoms, 12 k-points): 90 min on 16 vCPUs (AMD EPYC).", "pydefect, finite-size charge corrections, 11 runs: 2 to 3 s each on 4 vCPUs (AMD EPYC), summing to 23 s.", "Its runs, timed or not, include those on the perfect crystal, and any on an element, but not those behind its hull of competing phases."]}}